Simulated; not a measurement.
{"material": "amorphous Ga₂O₃", "defect": "interstitial Mg", "method": "These results are calculated by density functional theory, in the hybrid HSE06 unless a key names another functional. The film is modelled by 6 periodic cells, with no surface, which were chosen from 8 for a low energy and a wide gap. First the learned potential PET-MAD-S 1.6 quenched them from the melt at about 50 K/ps, with springs to keep hot anions from pairing. r²SCAN then aged each by keeping whichever of over 100 local disturbances lowered it, and r²SCAN+rVV10 relaxed it to zero stress. Plain r²SCAN then relaxed its atoms once more. Each site is a random hollow of a cell. The film only relaxes about the defect, and isn't melted or annealed with it, so an impurity that was there during growth may be bonded otherwise. The search can move the defect by a bond or more, and to another place at each charge. Our plane-wave PAW DFT code relaxed each charge at fixed volume and spin, first in r²SCAN (500 eV) from distorted starts and from the neighbouring charges' structures, and then in HSE06 (450 eV) from the best of those, at the k-point (¼, ¼, ¼), with Γ too for the band edges. Spin–orbit coupling and zero-point motion are left out. Charged cells have Kumagai and Oba's correction, and vertical levels that of Gake et al., both in our own code, with the film's dielectric constants from perturbation theory in r²SCAN, at Γ in one to three of its cells.", "known_error": "In our tests, mostly on vacancies, H and main-group guests in oxides and nitrides, a site's thermodynamic level in HSE06 moved by 0.05 eV in VASP at the same structures (root mean square), by 0.2 in a cell four times as large, and by 0.2 with 60% more starts, which moved a mean of six sites by 0.1. Most hardly moved, and a few by 1 eV or more. Those starts moved HSE06's vertical levels by 0.4 eV, and formation energies in both HSE06 and r²SCAN by 0.2, apart from two sites in Si₃N₄. Where we compared them, HSE06's gaps of such cells lay from about 1.5 eV under measured ones (SiO₂ and AlN) to about 1 over (Nb₂O₅), so whether a level near an edge is in a real film's gap isn't settled.", "check_against_measurements": "In HSE06, eleven vertical levels in amorphous oxides were 0.9 eV from measured absorption, photoemission and detrapping energies (root mean square), which misses our bar of 0.6, though an absorption also has the attraction that these leave out. The error in a change was 1.2 eV, against 2.1 for predicting none. HSE06's thermodynamic levels in two silicate glasses failed against redox potentials in melts: under 80% of pairs were in order, and changes were worse than predicting none. A melt compensates each charge and these cells don't, and the errors follow the defect's charge, by about 1 eV for each unit.", "definitions": "A level is the Fermi level at which two relaxed charges are equal in energy, whatever barrier lies between them. A vertical level keeps the atoms of its first charge, and has no attraction between electron and hole. Each method's edges are its own highest filled and lowest empty levels of the same cell with nothing added. They can be tail states, and they and the film's own traps can lie on the miscoordinated atoms that a fast quench leaves. U is the level at which a charge gains an electron less that at which it loses one. It is given only at sites where every carrier is on or beside the defect, and the spin on the Mg changes in both steps with no bond between anions made or broken, so its mean needn't be the difference of the mean levels. A carrier counts as spread if under about half of it lies in a sphere of 15 atoms' volume. So small a cell can't hold a shallow, hydrogen-like state. A state with no unpaired electron is spin-restricted. Each method has its own state of each charge, which is the lowest that it found, except that one with a spread carrier has to be 0.7 eV lower to count, and one with a carrier trapped elsewhere 0.5 eV. Charges that weren't tried can be lower, as the film itself can trap further carriers. A bond is any contact within 0.45 Å of the covalent radii's sum that no third atom bridges at over 80°. Formation energies have the Fermi level at the method's own valence edge, and exchange atoms with hcp Mg. They leave out what the glass itself gained, where undoing the defect shows a gain. If the Mg held all the change, its formal valence would be the charge. An atom's spin or share is that in its Voronoi cell.", "charges_tried": ["+2", "+1", "0"], "site": "6 of 6", "place_angstrom": [1.28, 1.1, 6.27], "the_host_cells_atoms_by_number_of_bonds_in_r2scan": {"Ga": {"4": 22, "5": 18, "6": 2}, "O": {"2": 3, "3": 56, "4": 4}}, "structure_before_relaxing_made_from_the_r2scan_host": {"lattice_angstrom": [[10.767, -0.296, 0.068], [-0.297, 10.896, -0.041], [0.068, -0.041, 10.843]], "positions_angstrom": {"Ga1": [1.14, 9.29, 4.59], "Ga2": [8.13, 7.17, 9.25], "Ga3": [4.79, 4.86, 0.23], "Ga4": [2.76, 0.01, 2.78], "Ga5": [1.93, 0.48, 8.75], "Ga6": [10.46, 2.01, 8.88], "Ga7": [9.62, 10.47, 2.36], "Ga8": [2.63, 6.65, 9.75], "Ga9": [4.43, 1.13, 6.6], "Ga10": [5.37, 4.27, 3.19], "Ga11": [-0.05, 8.77, 7.74], "Ga12": [5.37, 4.88, 6.39], "Ga13": [1.69, 6.55, 6.71], "Ga14": [8.33, 4.07, 7.97], "Ga15": [5.57, 1.28, 2.25], "Ga16": [6.08, 7.31, 3.98], "Ga17": [6.95, 11.04, 4.67], "Ga18": [4.02, 10.32, 0.0], "Ga19": [9.45, 6.31, 5.85], "Ga20": [8.25, 4.19, 0.0], "Ga21": [6.28, 8.05, 6.69], "Ga22": [5.65, 3.15, 8.64], "Ga23": [2.65, 7.14, 3.75], "Ga24": [8.39, 2.48, 2.87], "Ga25": [3.41, 2.12, 11.18], "Ga26": [9.33, 2.96, 5.45], "Ga27": [10.01, 5.32, 2.82], "Ga28": [4.48, 9.49, 4.92], "Ga29": [5.53, 7.92, 10.11], "Ga30": [7.33, 6.42, 1.52], "Ga31": [8.85, 9.33, 5.57], "Ga32": [0.51, 1.8, 3.92], "Ga33": [7.67, 0.89, 7.79], "Ga34": [1.18, 8.7, 1.13], "Ga35": [2.63, 3.78, 7.97], "Ga36": [0.85, 4.3, 10.81], "Ga37": [6.8, 9.46, 1.71], "Ga38": [7.45, 1.35, 10.71], "Ga39": [3.2, 9.1, 7.88], "Ga40": [9.34, 10.01, 10.29], "Ga41": [2.76, 3.79, 5.13], "Ga42": [2.18, 4.18, 2.38], "O43": [0.66, 10.89, 3.37], "O44": [6.39, 8.95, 4.95], "O45": [4.17, 9.08, 9.45], "O46": [4.62, 4.16, 4.86], "O47": [1.85, 3.05, 0.83], "O48": [8.11, 0.2, 9.44], "O49": [8.92, 5.49, 1.32], "O50": [6.5, -0.11, 2.95], "O51": [2.04, 2.83, 3.69], "O52": [9.03, 2.27, 7.66], "O53": [2.38, 5.37, 3.85], "O54": [0.07, 2.28, 5.57], "O55": [6.5, 7.65, 8.47], "O56": [3.31, 2.58, 6.48], "O57": [-0.04, 7.01, 7.15], "O58": [5.67, 0.92, 0.41], "O59": [4.03, 4.42, 1.88], "O60": [1.33, 8.23, 2.96], "O61": [5.92, 6.48, 5.75], "O62": [3.74, 1.43, 2.11], "O63": [6.7, 3.9, 7.17], "O64": [8.67, 10.06, 3.92], "O65": [8.17, 10.5, 0.97], "O66": [7.73, 10.59, 6.42], "O67": [5.39, 0.42, 5.21], "O68": [0.04, 0.58, 9.38], "O69": [8.01, 1.86, 4.66], "O70": [8.22, 2.55, 1.02], "O71": [10.43, 9.47, 0.98], "O72": [10.1, 3.4, 10.07], "O73": [6.35, 2.79, 2.83], "O74": [1.39, 9.46, 8.58], "O75": [2.65, 9.86, 1.26], "O76": [4.5, 3.23, 10.19], "O77": [6.45, 5.7, 3.11], "O78": [9.35, 8.56, 9.07], "O79": [8.32, 7.74, 6.36], "O80": [4.35, 6.46, 10.46], "O81": [1.32, 7.36, -0.02], "O82": [1.92, 4.76, 6.51], "O83": [9.19, 4.58, 6.39], "O84": [7.26, 7.95, 2.61], "O85": [0.71, 5.12, 1.68], "O86": [3.22, 0.03, 7.41], "O87": [4.56, 8.86, 6.66], "O88": [2.82, 10.2, 4.4], "O89": [4.4, 4.49, 7.96], "O90": [2.01, 4.9, 9.48], "O91": [1.53, 2.37, 8.52], "O92": [10.02, 1.42, 2.63], "O93": [5.3, 9.14, 0.75], "O94": [4.32, 7.93, 3.7], "O95": [5.84, 1.42, 7.87], "O96": [7.25, 7.6, 0.01], "O97": [9.37, 3.82, 3.69], "O98": [3.19, 0.66, 10.14], "O99": [7.31, 2.98, 9.57], "O100": [10.65, 9.31, 6.05], "O101": [2.78, 7.21, 8.01], "O102": [6.56, 5.01, 0.49], "O103": [8.53, 5.39, 9.23], "O104": [2.04, 7.79, 5.41], "O105": [9.96, 6.56, 4.15], "Mg106": [1.28, 1.1, 6.27]}}, "gap_in_hse06_ev": 3.7, "gap_in_r2scan_ev": 2.48, "levels": [{"charges": "+2/+1", "above_valence_edge_in_hse06_ev": null, "below_conduction_edge_in_hse06_ev": null, "notes_on_hse06": ["Here there is no value, as a carrier is spread over the cell at charge +1."]}, {"charges": "+1/0", "above_valence_edge_in_hse06_ev": null, "below_conduction_edge_in_hse06_ev": null, "notes_on_hse06": ["Here there is no value, as a carrier is spread over the cell at charge +1."]}, {"charges": "+2/0", "above_valence_edge_in_hse06_ev": 3.48, "below_conduction_edge_in_hse06_ev": 0.21, "above_valence_edge_in_r2scan_ev": 2.57, "notes_on_hse06": ["Here a carrier lies mainly on the film's atoms beyond the defect's first neighbours at charge 0, in a trap that the film has anyway or that the defect made."]}], "states_in_hse06": [{"charge": "+2", "unpaired_electrons": 0, "lowest_of_the_charges_tried_at_fermi_levels": "below 3.48 eV", "formation_energy_in_r2scan_ev": -7.73, "correction_included_in_hse06_ev": 0.85, "bonds_of_the_added_Mg": "O at 2.02, O at 2.10, O at 2.14, O at 2.15, O at 2.45 Å", "unpaired_electrons_tried_in_either_method": [0], "starts": {"HSE06": 2, "r²SCAN": 8}, "largest_force_ev_per_angstrom": 0.045, "relaxed_positions_of_atoms_that_moved_over_0.15_angstrom": {"Ga1": [0.25, 8.2, 4.05], "Ga4": [2.53, 0.11, 2.62], "Ga5": [1.85, 0.43, 8.96], "Ga6": [10.41, 1.94, 9.06], "Ga7": [9.69, 10.28, 2.36], "Ga8": [2.7, 6.54, 9.5], "Ga9": [4.31, 1.23, 6.63], "Ga13": [1.75, 6.58, 6.55], "Ga16": [6.1, 7.48, 4.02], "Ga17": [6.73, 11.25, 4.83], "Ga19": [9.5, 6.13, 6.05], "Ga21": [6.09, 8.09, 6.69], "Ga23": [2.79, 7.27, 3.62], "Ga24": [8.2, 2.38, 3.0], "Ga26": [9.36, 2.59, 5.77], "Ga27": [10.07, 5.08, 2.8], "Ga28": [3.99, 9.71, 4.88], "Ga31": [8.78, 9.24, 5.68], "Ga32": [0.2, 2.13, 3.55], "Ga34": [1.22, 8.6, 0.84], "Ga35": [2.44, 3.68, 7.77], "Ga36": [0.89, 4.46, 10.7], "Ga41": [2.77, 3.84, 4.97], "Ga42": [2.27, 4.32, 2.26], "O43": [0.54, 11.59, 2.48], "O44": [6.74, 8.93, 5.1], "O46": [4.67, 4.01, 4.87], "O47": [1.91, 3.22, 0.69], "O49": [8.89, 5.45, 1.47], "O51": [1.84, 3.08, 3.57], "O53": [2.72, 5.49, 3.71], "O54": [0.11, 1.92, 5.39], "O56": [2.94, 2.38, 6.2], "O60": [1.37, 7.98, 2.62], "O61": [5.65, 6.56, 5.74], "O63": [6.68, 4.17, 7.37], "O64": [9.7, 9.15, 3.96], "O66": [7.77, 10.75, 6.33], "O67": [5.18, 0.47, 5.18], "O68": [0.03, 0.57, 9.64], "O69": [7.76, 2.11, 4.95], "O71": [10.37, 9.2, 0.94], "O74": [1.41, 9.43, 8.74], "O77": [6.34, 5.85, 3.14], "O79": [8.43, 7.55, 6.45], "O80": [4.39, 6.42, 10.29], "O81": [1.39, 7.21, -0.24], "O82": [1.9, 4.79, 6.33], "O83": [9.29, 4.37, 6.44], "O86": [2.98, 0.06, 7.3], "O87": [4.44, 9.04, 6.54], "O88": [2.39, 10.5, 4.35], "O89": [4.25, 4.16, 7.74], "O90": [1.95, 4.86, 9.23], "O91": [1.39, 2.25, 8.39], "O92": [9.26, 0.86, 3.26], "O94": [4.34, 8.26, 3.73], "O97": [9.73, 3.41, 3.54], "O100": [10.49, 9.63, 6.49], "O101": [2.89, 7.24, 7.82], "O104": [1.78, 7.79, 5.15], "O105": [10.11, 6.25, 4.27], "Mg106": [1.43, 0.48, 5.89]}}, {"charge": "+1", "unpaired_electrons": 1, "carriers": "some spread over the cell", "bonds_of_the_added_Mg": "O at 2.02, O at 2.11, O at 2.13, O at 2.15, O at 2.37 Å", "atoms_with_most_spin": [{"atom": "Ga33", "spin": 0.03, "from_the_added_atom_angstrom": 5.0, "bonds": "O at 1.82, O at 1.83, O at 1.93, O at 1.97 Å"}], "unpaired_electrons_tried_in_either_method": [1], "starts": {"HSE06": 3, "r²SCAN": 16}, "largest_force_ev_per_angstrom": 0.027, "relaxed_positions_of_atoms_that_moved_over_0.15_angstrom": {"Ga1": [0.26, 8.19, 4.05], "Ga4": [2.53, 0.09, 2.63], "Ga5": [1.85, 0.42, 8.97], "Ga6": [10.4, 1.94, 9.06], "Ga7": [9.7, 10.27, 2.36], "Ga8": [2.7, 6.53, 9.5], "Ga13": [1.73, 6.57, 6.55], "Ga16": [6.09, 7.49, 4.02], "Ga17": [6.72, 11.17, 4.85], "Ga19": [9.47, 6.15, 6.04], "Ga21": [6.12, 8.11, 6.68], "Ga23": [2.79, 7.26, 3.61], "Ga24": [8.18, 2.36, 3.02], "Ga26": [9.35, 2.59, 5.76], "Ga27": [10.06, 5.07, 2.81], "Ga28": [3.99, 9.7, 4.89], "Ga32": [0.19, 2.12, 3.55], "Ga34": [1.22, 8.59, 0.84], "Ga35": [2.43, 3.67, 7.78], "Ga36": [0.88, 4.46, 10.71], "Ga40": [9.31, 9.88, 10.35], "Ga41": [2.76, 3.83, 4.97], "Ga42": [2.26, 4.31, 2.26], "O43": [0.54, 11.59, 2.47], "O44": [6.69, 8.98, 5.07], "O46": [4.66, 4.02, 4.88], "O47": [1.91, 3.22, 0.69], "O49": [8.88, 5.44, 1.47], "O51": [1.83, 3.07, 3.57], "O53": [2.71, 5.47, 3.72], "O54": [0.1, 1.91, 5.39], "O56": [2.93, 2.36, 6.19], "O60": [1.37, 7.96, 2.61], "O61": [5.68, 6.57, 5.74], "O63": [6.67, 4.18, 7.4], "O64": [9.72, 9.17, 3.98], "O66": [7.78, 10.73, 6.36], "O67": [5.18, 0.46, 5.18], "O68": [0.04, 0.56, 9.65], "O69": [7.75, 2.07, 4.95], "O71": [10.36, 9.18, 0.94], "O74": [1.43, 9.41, 8.77], "O77": [6.32, 5.85, 3.13], "O79": [8.41, 7.59, 6.43], "O80": [4.39, 6.42, 10.3], "O81": [1.39, 7.18, -0.23], "O82": [1.88, 4.77, 6.34], "O83": [9.26, 4.38, 6.43], "O86": [2.98, 0.05, 7.32], "O87": [4.44, 9.03, 6.55], "O88": [2.39, 10.49, 4.36], "O89": [4.24, 4.16, 7.74], "O90": [1.94, 4.85, 9.24], "O91": [1.39, 2.24, 8.38], "O92": [9.27, 0.86, 3.25], "O94": [4.33, 8.25, 3.72], "O97": [9.71, 3.4, 3.57], "O100": [10.53, 9.65, 6.53], "O101": [2.88, 7.23, 7.82], "O104": [1.78, 7.78, 5.15], "O105": [10.09, 6.25, 4.27], "Mg106": [1.46, 0.52, 5.91]}}, {"charge": "0", "unpaired_electrons": 0, "carriers": "some trapped elsewhere in the film", "lowest_of_the_charges_tried_at_fermi_levels": "above 3.48 eV", "formation_energy_in_r2scan_ev": -2.58, "bonds_of_the_added_Mg": "O at 1.98, O at 2.08, O at 2.11, O at 2.15, O at 2.22 Å", "shortest_new_or_shortened_unbridged_contacts_between_the_films_cations": ["Ga1–Ga31 at 2.53 Å"], "trapped_pairs": [{"what": "a pair of electrons", "mainly_on": [{"atom": "Ga1", "share": 0.34, "from_the_added_atom_angstrom": 4.1, "bonds": "O at 1.91, O at 1.97, O at 2.00, Ga at 2.53 Å"}, {"atom": "Ga31", "share": 0.12, "from_the_added_atom_angstrom": 3.5, "bonds": "O at 1.86, O at 1.91, O at 1.98, O at 2.12, Ga at 2.53 Å"}]}], "unpaired_electrons_tried_in_either_method": [0, 2], "starts": {"HSE06": 1, "r²SCAN": 31}, "largest_force_ev_per_angstrom": 0.021, "relaxed_positions_of_atoms_that_moved_over_0.15_angstrom": {"Ga1": [0.3, 8.4, 4.31], "Ga5": [1.9, 0.38, 9.02], "Ga6": [10.2, 1.73, 9.02], "Ga8": [2.6, 6.53, 9.62], "Ga11": [-0.03, 8.9, 7.9], "Ga21": [6.37, 8.19, 6.67], "Ga31": [9.28, 9.42, 5.6], "Ga32": [0.47, 1.99, 3.58], "Ga34": [1.18, 8.58, 1.01], "Ga35": [2.41, 3.65, 7.84], "Ga40": [9.43, 9.89, 10.48], "Ga42": [2.24, 4.28, 2.27], "O43": [0.66, 11.14, 3.09], "O48": [8.43, 0.53, 9.36], "O51": [2.01, 2.96, 3.55], "O53": [2.51, 5.41, 3.76], "O54": [0.14, 2.15, 5.37], "O56": [3.0, 2.36, 6.22], "O57": [-0.03, 7.17, 7.16], "O60": [1.33, 7.99, 2.76], "O63": [6.65, 4.13, 7.34], "O68": [0.18, 0.55, 9.83], "O70": [8.1, 2.64, 1.08], "O71": [10.33, 9.24, 1.13], "O74": [1.5, 9.4, 8.8], "O78": [9.38, 8.52, 9.23], "O81": [1.31, 7.23, -0.13], "O86": [3.06, 0.07, 7.37], "O89": [4.22, 4.2, 7.79], "O90": [1.9, 4.79, 9.33], "O91": [1.28, 2.13, 8.23], "O92": [9.84, 1.42, 2.51], "O97": [9.48, 3.71, 3.74], "O98": [3.32, 0.74, 10.11], "O100": [10.53, 10.08, 6.87], "O104": [1.87, 7.7, 5.28], "O105": [10.09, 6.37, 4.24], "Mg106": [1.41, 0.97, 6.34]}}]}